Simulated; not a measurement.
{"formula": "Mg2NiTa2O8", "space_group": "C2/c", "property": "phonon spectrum", "method": {"name": "harmonic phonons by finite displacements in r²SCAN+U", "program": "The DFT code for the forces and phonopy 4.13 for the interpolation, with our own scripts for the force constants and sums", "known_error": "In our tests of r²SCAN on magnetic insulators, mostly with a U, the highest optical frequency at Γ, without any longitudinal shift, was typically 1% from the measured one and at worst 35% (17 crystals), and the entropy, which lacks the spins' part, up to 22% too low (4)."}, "notes": ["The force constants are from frozen waves at 6 distinct wavevectors, on a superlattice that is at least 10 Å across.", "The LO–TO splitting is from Born charges and ε∞ found by perturbation theory with PBEsol+U, on the crystal as relaxed in PBEsol+U, with a U of 6.2 eV on Ni, so the longitudinal modes and the highest frequency are less sure than the rest.", "The sums over the modes are given whether or not the crystal survives to each temperature, and leave out anharmonicity, thermal expansion and the spins' part.", "An instability between the calculated wavevectors could be missed, as could a weak one to a uniform strain.", "The Debye temperature is that of a Debye spectrum with the same mean frequency, and can lie far from the usual one, which rests on the sound waves.", "The dispersion's lines are in the reciprocal axes of the conventional cell, and run from Γ up to the wave that doubles the primitive cell. A point with * is interpolated, which is least sure for the lowest branches, and can make a real mode imaginary. At ζ = 0 the longitudinal modes have their shift for that direction.", "Wavevectors q are in the reciprocal axes of the conventional cell.", "The values leave out spin–orbit coupling.", "The remaining notes are on the crystal's structure and ground state.", "In our tests on oxides of divalent Mn or Ni, the gap in r²SCAN with a U was mostly too narrow, by up to 1.8 eV.", "r²SCAN+U can choose the wrong magnetic order, or give one to a crystal that really has none."], "caution": "The crystal's structure or ground state is in some doubt; see the notes after the results.", "structure": {"cell": {"a": 18.773, "b": 5.912, "c": 5.131, "beta": 89.84}, "sites": [["Mg", "8f", 0.228, 0.1425, 0.2459], ["Ni", "4e", 0, 0.1424, 0.25], ["Ta", "8f", 0.1144, 0.3335, 0.7451], ["O", "8f", 0.0582, 0.1216, 0.5859], ["O", "8f", 0.0694, 0.3875, 0.0832], ["O", "8f", 0.1858, 0.3974, 0.4563], ["O", "8f", 0.1906, 0.1453, 0.8827]], "relaxed_in": "r²SCAN+U (U = 2.4 eV on Ni)", "starting_structure": "a calculated one from the Materials Project"}, "values": {"has_imaginary_modes": false, "highest_frequency_cm-1": 867, "optical_frequencies_at_gamma_cm-1": [85, 90, 97, 121, 124, 135, 163, 164, 164, 167, 179, 186, 199, 201, 202, 207, 215, 222, 236, 246, 250, 254, 261, 266, 268, 287, 292, 301, 304, 311, 321, 322, 340, 340, 340, 350, 352, 355, 364, 371, 382, 386, 408, 421, 428, 435, 447, 454, 468, 480, 481, 504, 508, 510, 516, 523, 537, 544, 547, 551, 554, 598, 608, 610, 612, 612, 621, 683, 691, 706, 770, 805, 823, 825, 865], "frequencies_at_zone_boundary_cm-1": {"q = (1, 0, 0)": [47, 48, 56, 57, 92, 104, 112, 128, 133, 138, 158, 175, 176, 186, 187, 189, 195, 198, 212, 214, 228, 232, 245, 259, 260, 264, 276, 282, 284, 290, 298, 304, 324, 326, 327, 338, 343, 345, 351, 356, 361, 371, 371, 373, 399, 400, 426, 429, 434, 436, 469, 471, 491, 501, 502, 514, 520, 521, 529, 530, 534, 554, 559, 581, 589, 597, 610, 618, 618, 632, 697, 700, 769, 801, 806, 822, 835, 865], "q = (1/2, 1/2, 0)": [67, 75, 88, 88, 90, 115, 121, 130, 132, 143, 156, 174, 186, 192, 193, 196, 200, 219, 225, 230, 231, 242, 251, 265, 265, 269, 270, 272, 275, 283, 294, 296, 305, 310, 320, 321, 340, 349, 364, 372, 373, 382, 382, 401, 405, 409, 415, 419, 421, 431, 443, 444, 468, 478, 504, 515, 517, 524, 530, 533, 538, 548, 562, 566, 601, 604, 611, 621, 655, 677, 682, 694, 723, 766, 797, 846, 851, 864], "q = (1, 0, 1/2)": [76, 76, 100, 100, 102, 102, 124, 124, 138, 138, 160, 160, 179, 179, 187, 187, 213, 213, 220, 220, 224, 224, 252, 252, 260, 260, 270, 270, 285, 285, 291, 291, 307, 307, 316, 316, 327, 327, 366, 366, 374, 374, 386, 386, 392, 392, 413, 413, 437, 437, 453, 453, 475, 475, 517, 517, 526, 526, 534, 534, 546, 546, 569, 569, 596, 596, 625, 625, 683, 683, 690, 690, 739, 739, 818, 818, 847, 847], "q = (0, 0, 1/2)": [77, 77, 94, 94, 105, 105, 126, 126, 145, 145, 152, 152, 174, 174, 192, 192, 214, 214, 222, 222, 236, 236, 241, 241, 262, 262, 264, 264, 275, 275, 292, 292, 307, 307, 326, 326, 339, 339, 348, 348, 377, 377, 379, 379, 399, 399, 414, 414, 436, 436, 455, 455, 475, 475, 514, 514, 525, 525, 542, 542, 547, 547, 558, 558, 605, 605, 626, 626, 653, 653, 720, 720, 737, 737, 816, 816, 845, 845], "q = (1/2, 1/2, 1/2)": [94, 95, 102, 102, 111, 116, 121, 124, 138, 150, 155, 159, 177, 185, 188, 194, 211, 215, 231, 238, 241, 241, 243, 244, 245, 262, 266, 273, 273, 283, 300, 302, 304, 312, 328, 329, 345, 347, 357, 359, 364, 373, 386, 390, 400, 400, 403, 404, 418, 419, 445, 446, 464, 468, 502, 509, 523, 529, 544, 552, 553, 556, 559, 569, 576, 592, 641, 649, 653, 672, 697, 707, 731, 737, 812, 818, 848, 850]}, "dispersion_cm-1": {"(ζ, 0, 0)": {"ζ = 0": [0, 0, 0, 85, 90, 97, 121, 125, 135, 164, 164, 166, 167, 179, 186, 199, 201, 204, 207, 215, 222, 236, 246, 254, 257, 266, 268, 275, 287, 301, 304, 311, 321, 322, 327, 340, 340, 340, 350, 352, 364, 369, 373, 382, 386, 408, 421, 428, 435, 454, 468, 469, 481, 501, 504, 510, 516, 520, 528, 537, 547, 551, 554, 562, 598, 608, 610, 613, 621, 626, 691, 706, 770, 793, 805, 823, 833, 865], "ζ = 1/2*": [27, 27, 53, 75, 75, 102, 125, 130, 134, 143, 158, 173, 177, 178, 187, 195, 198, 201, 209, 214, 226, 233, 246, 256, 258, 264, 275, 276, 286, 297, 299, 308, 325, 325, 325, 338, 342, 343, 350, 354, 362, 370, 372, 376, 392, 406, 424, 427, 436, 444, 469, 471, 486, 501, 502, 514, 515, 521, 528, 533, 540, 554, 556, 571, 594, 606, 608, 614, 620, 629, 693, 704, 769, 797, 805, 822, 834, 865], "ζ = 1": [47, 48, 56, 57, 92, 104, 112, 128, 133, 138, 158, 175, 176, 186, 187, 189, 195, 198, 212, 214, 228, 232, 245, 259, 260, 264, 276, 282, 284, 290, 298, 304, 324, 326, 327, 338, 343, 345, 351, 356, 361, 371, 371, 373, 399, 400, 426, 429, 434, 436, 469, 471, 491, 501, 502, 514, 520, 521, 529, 530, 534, 554, 559, 581, 589, 597, 610, 618, 618, 632, 697, 700, 769, 801, 806, 822, 835, 865]}, "(0, ζ, 0)": {"ζ = 0": [0, 0, 0, 85, 90, 98, 121, 124, 135, 163, 164, 167, 167, 179, 186, 200, 201, 202, 207, 215, 222, 236, 246, 250, 261, 266, 268, 269, 287, 292, 301, 304, 321, 322, 324, 340, 340, 340, 350, 352, 355, 364, 371, 382, 394, 421, 428, 430, 435, 447, 468, 469, 480, 481, 509, 510, 516, 523, 524, 537, 544, 551, 554, 566, 598, 608, 612, 613, 617, 669, 683, 706, 729, 770, 823, 825, 852, 865], "ζ = 1/2*": [63, 80, 86, 87, 90, 115, 121, 131, 131, 143, 156, 174, 186, 191, 194, 195, 200, 220, 224, 226, 236, 241, 254, 260, 266, 268, 270, 272, 275, 286, 290, 298, 300, 317, 319, 320, 340, 349, 363, 373, 374, 380, 382, 399, 405, 410, 414, 420, 420, 431, 442, 445, 467, 481, 502, 515, 516, 524, 529, 535, 536, 548, 562, 567, 600, 604, 611, 621, 655, 675, 684, 694, 724, 766, 798, 845, 852, 864], "ζ = 1": [47, 48, 56, 57, 92, 104, 112, 128, 133, 138, 158, 175, 176, 186, 187, 189, 195, 198, 212, 214, 228, 232, 245, 259, 260, 264, 276, 282, 284, 290, 298, 304, 324, 326, 327, 338, 343, 345, 351, 356, 361, 371, 371, 373, 399, 400, 426, 429, 434, 436, 469, 471, 491, 501, 502, 514, 520, 521, 529, 530, 534, 554, 559, 581, 589, 597, 610, 618, 618, 632, 697, 700, 769, 801, 806, 822, 835, 865]}, "(0, 0, ζ)": {"ζ = 0": [0, 0, 0, 85, 90, 97, 121, 125, 135, 163, 164, 164, 167, 185, 186, 199, 201, 203, 207, 215, 222, 236, 246, 253, 254, 266, 268, 276, 287, 300, 301, 304, 311, 322, 338, 340, 340, 340, 350, 352, 364, 371, 382, 383, 386, 408, 421, 428, 435, 450, 454, 468, 481, 504, 508, 510, 511, 516, 537, 544, 547, 551, 554, 594, 598, 608, 610, 613, 621, 645, 691, 706, 754, 770, 805, 823, 837, 865], "ζ = 1/4*": [46, 53, 85, 92, 94, 112, 120, 133, 141, 145, 157, 160, 173, 175, 184, 190, 197, 213, 224, 225, 230, 233, 241, 249, 256, 265, 267, 274, 276, 290, 293, 306, 313, 315, 319, 329, 335, 335, 341, 358, 362, 366, 387, 392, 402, 409, 426, 430, 431, 448, 454, 455, 464, 490, 511, 513, 516, 526, 538, 539, 546, 548, 554, 573, 600, 608, 615, 626, 642, 649, 696, 718, 743, 760, 808, 826, 830, 861], "ζ = 1/2": [77, 77, 94, 94, 105, 105, 126, 126, 145, 145, 152, 152, 174, 174, 192, 192, 214, 214, 222, 222, 236, 236, 241, 241, 262, 262, 264, 264, 275, 275, 292, 292, 307, 307, 326, 326, 339, 339, 348, 348, 377, 377, 379, 379, 399, 399, 414, 414, 436, 436, 455, 455, 475, 475, 514, 514, 525, 525, 542, 542, 547, 547, 558, 558, 605, 605, 626, 626, 653, 653, 720, 720, 737, 737, 816, 816, 845, 845]}}, "density_of_states": {"bin_width_cm-1": 50, "percent_of_modes": [0, 5, 7, 8, 9, 10, 9, 9, 7, 5, 9, 6, 4, 3, 3, 1, 4, 1]}, "mean_frequency_cm-1": 385, "mean_frequency_by_element_cm-1": {"Mg": 338, "Ni": 210, "Ta": 182, "O": 470}, "debye_temperature_of_the_mean_frequency_K": 739, "widest_gap_cm-1": 0, "zero_point_energy_meV_per_atom": 71.7, "vibrational_free_energy_meV_per_atom": {"50 K": 72, "100 K": 70, "200 K": 63, "298 K": 48, "600 K": -31, "1000 K": -192}, "vibrational_entropy_J_per_K_mol_atoms": {"50 K": 0.9, "100 K": 3.8, "200 K": 10.9, "298 K": 17.5, "600 K": 32.2, "1000 K": 44.3}, "isochoric_heat_capacity_J_per_K_mol_atoms": {"50 K": 2.2, "100 K": 6.7, "200 K": 14.3, "298 K": 18.5, "600 K": 22.9, "1000 K": 24.2}, "isochoric_specific_heat_at_298_K_J_per_g_K": 0.402, "mean_on_site_force_constant_N_per_m": {"Mg": 187, "Ni": 172, "Ta": 589, "O": 242}, "rms_displacement_along_one_axis_at_298_K_Å": {"Mg": 0.075, "Ni": 0.069, "Ta": 0.059, "O": 0.075}, "rms_displacement_along_one_axis_at_0_K_Å": {"Mg": 0.05, "Ni": 0.04, "Ta": 0.027, "O": 0.053}, "rms_displacement_by_axis_at_298_K_Å": {"Mg": {"a": 0.086, "b": 0.07, "c": 0.069}, "Ni": {"a": 0.072, "b": 0.07, "c": 0.066}, "Ta": {"a": 0.06, "b": 0.06, "c": 0.057}, "O": {"a": 0.077, "b": 0.074, "c": 0.073}}}, "ground_state": {"method": "r²SCAN+U", "program": "dft", "energy_above_hull_meV_per_atom": 28, "magnetic_order": "ferromagnetic", "kind_of_order_is_decided_in_this_method": false}, "notes_on_the_results": {"notes": ["The optical frequencies at Γ are without the shift of the longitudinal modes, which takes none above the highest.", "The zone's boundary is listed only where a wave doubles the cell. The softest mode there has 67% of its kinetic energy on Ta, 17% on O and 14% on Ni, and moves the atoms mostly along c.", "The spectrum has no gap wider than 6 cm⁻¹.", "The forces are those of its calculated ferromagnetic order at 0 K.", "The remaining notes are on the crystal's structure and ground state.", "The magnetic order is undecided, since the lowest states are too close to rank with confidence."]}, "run_times": {"this_property": ["r²SCAN+U single point, 182 runs (spin-polarised): from 24 s (26 atoms, 64 k-points) to 2.5 min (52 atoms, 32 k-points) on 16 vCPUs, summing to 3.8 h.", "PBEsol+U single point, 2 runs (26 atoms, spin-polarised): 18 s (36 k-points) and 40 s (128 k-points) on 4 vCPUs (Intel Xeon 6975P-C).", "PBEsol+U relaxation (26 atoms, 36 k-points, spin-polarised, 6 steps): 22 s on 4 vCPUs (Intel Xeon 6975P-C).", "PBEsol+U single point with band energies, 3 runs (26 atoms, 128 k-points, spin-polarised): from 41 s (bands at 20 k-points) to 2.3 min (bands at 62 k-points) on 4 vCPUs (Intel Xeon), summing to 3.8 min.", "PBEsol+U DFPT permittivity and Born charges with their ground state (26 atoms, 36 k-points, 192-point k-mesh for the field's response in a reduced basis, spin-polarised): 3.8 min on 32 vCPUs (Intel Xeon).", "phonopy, phonon spectrum and thermal properties from given force constants (26 atoms): 10 s on 4 vCPUs (AMD EPYC).", "phonopy, phonon density of states from given force constants (26 atoms): 4 s on 4 vCPUs (AMD EPYC).", "phonopy, phonon dispersion from given force constants (26 atoms): 1 s on 4 vCPUs (AMD EPYC).", "Together these used 63 vCPU-hours."]}}